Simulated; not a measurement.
{"formula": "CoRhAl2", "space_group": "P4/mmm", "property": "altermagnetism and spin splitting", "method": {"name": "r²SCAN", "program": "our DFT code", "known_error": "Its classing of a given order agreed with a second analysis for all 137 antiferromagnets in our tests, so it is as sure as the calculated order and structure."}, "notes": ["The remaining notes are on the crystal's structure and ground state.", "r²SCAN puts the magnetic metals Cr, Fe and Co too low in energy beside many of their compounds, so one that has been made can seem unstable, most of all where that element is among its competing phases.", "r²SCAN can give a metal moments that are too large, or that the real one lacks, and can choose the wrong order."], "caution": "The crystal's structure or ground state is in some doubt; see the notes after the results.", "structure": {"cell": {"a": 2.922, "c": 5.771}, "sites": [["Co", "1a", 0, 0, 0], ["Rh", "1b", 0, 0, 0.5], ["Al", "2h", 0.5, 0.5, 0.2359]], "relaxed_in": "r²SCAN", "starting_structure": "a calculated one from the Alexandria database"}, "values": {"is_altermagnet": false, "largest_spin_moment_within_a_sphere_μB": 0.63}, "ground_state": {"method": "r²SCAN", "program": "our DFT code", "energy_above_hull_meV_per_atom": 8, "magnetic_order": "antiferromagnetic", "kind_of_order_is_decided_in_this_method": false}, "repeats": [{"of": "an analysis of altermagnetism", "report": ["VASP calculated it again in r²SCAN, from its magnetic order and with no atom moved. Its moments died away.", "Spin symmetry: it has no moments, so it isn't an altermagnet. None of the orders that the ground state searched is one.", "VASP made no search of its own for magnetic orders."], "run_times": {"this_calculation": ["VASP, r²SCAN single point, 3 runs (8 atoms, spin-polarised): from 1.9 min (50 k-points, light settings) to 7.1 min (484 k-points) on 4 vCPUs (AMD EPYC), summing to 16 min."]}}], "notes_on_the_results": {"notes": ["In the calculated order, spins are parallel out to 4.13 Å, and opposed in all of the Co–Co pairs at 5.77 Å and in none at 5.84 Å. The real crystal's pattern can be another.", "It isn't an altermagnet, since a translation takes one spin's atoms to the other's, which makes the two spins' bands the same at every k-point. None of the orders that were searched is one.", "The remaining notes are on the crystal's structure and ground state.", "Learned potentials relaxed some other structures of this formula and put them higher, and DFT didn't calculate them, so one may still be lower.", "The magnetic order is undecided, since the lowest states are too close to rank with confidence."]}}